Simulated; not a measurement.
{"formula": "BaSnO3", "space_group": "R-3", "property": "spin–orbit splittings at the band edges", "method": {"name": "r²SCAN with spin–orbit coupling", "program": "dft", "known_error": "In our tests on 11 semiconductors with no atom heavier than tellurium, r²SCAN's split-off energies were typically 5% under the measured ones (in Carrier and Wei, arXiv:cond-mat/0403409), while its gaps are usually too narrow, and its spin splittings have had only one test against measurement (Sakano et al., arXiv:1205.3005)."}, "notes": ["The bands, and so the gap, were made self-consistent with spin–orbit coupling, with no atom moved.", "The crystal has an inversion, which with time reversal keeps every level twofold, so no band's spins are split.", "Coordinates of k are in the reciprocal axes of the conventional cell.", "The remaining notes are on the crystal's structure and ground state.", "The gap in r²SCAN is typically 20 to 30% too narrow, by our tests."], "structure": {"cell": {"a": 5.69, "c": 17.312}, "sites": [["Ba", "6c", 0, 0, 0.1284], ["Sn", "6c", 0, 0, 0.3389], ["O", "18f", 0.0095, 0.4166, 0.9306]], "relaxed_in": "r²SCAN", "starting_structure": "a calculated one from the Open Quantum Materials Database"}, "values": {"r²SCAN_gap_without_the_coupling_eV": 3.48, "r²SCAN_gap_with_the_coupling_eV": 3.48, "valence_top_at": "zone-boundary point k = (0, 0, 1.5)", "conduction_bottom_at": "Γ", "valence_spin_splitting_meV": 0, "valence_spin_splitting_coefficient_α_eV_Å": 0, "conduction_spin_splitting_meV": 0, "conduction_spin_splitting_coefficient_α_eV_Å": 0}, "measured": ["Measured on BaSnO3 (perovskite, Pm-3m): band gap 3.1 eV."], "ground_state": {"method": "r²SCAN", "program": "dft", "energy_above_hull_meV_per_atom": 113, "magnetic_order": "none"}, "notes_on_the_results": {"notes": ["Without the coupling, neither edge is a threefold level that lies clear of the other bands, so no split-off energy is given.", "The remaining notes are on the crystal's structure and ground state.", "The crystal lies 113 meV per atom above another structure of this formula, a measured one (COD 1538370) in space group Pm-3m."]}, "run_times": {"this_property": ["r²SCAN+SOC single point with band energies (10 atoms, 4×4×4 k-mesh, with a search for the band edges over many further k-points): 9 s on 16 vCPUs (AMD EPYC)."]}}